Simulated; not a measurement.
{"formula": "Ce4RhBr5", "space_group": "C2/m", "property": "relaxed structure and formation energy", "method": {"name": "r²SCAN+U (U = 1 eV on Ce)", "program": "dft", "known_error": "On oxides and halides of Ce and uranium in our tests, it missed measured formation enthalpies by 0.04 eV per atom on average."}, "notes": ["A learned potential took the relaxation's first steps, and DFT finished it. No distortion of lower symmetry was looked for, except any that an order of spins or orbitals brings, so the crystal may be unstable against one.", "The hull is built from a list of measured and predicted phases of these elements, in the same method. Most of those were relaxed by a learned potential and then loosely by DFT, which in a few left the potential's cell as it was.", "The energies of the metals with a U, and of O₂, F₂ and Cl₂, each have a shift that is fitted to measured formation enthalpies.", "The states at the Fermi level are averaged over about 0.1 eV.", "A label such as Ce1 counts that element's sites, in the structure's order.", "The formation energy is relative to Ce's fitted energy, fcc Rh and solid Br₂.", "Our list of phases has no other structure of this formula, so none was compared.", "r²SCAN+U can choose the wrong magnetic order, or give one to a crystal that really has none."], "caution": "Some of these results are doubtful; see the notes after them.", "structure": {"cell": {"a": 18.615, "b": 3.999, "c": 8.788, "beta": 100.17}, "sites": [["Ce", "4i", 0.1696, 0, 0.0572], ["Ce", "4i", 0.4964, 0, 0.7806], ["Rh", "2a", 0, 0, 0], ["Br", "2c", 0, 0, 0.5], ["Br", "4i", 0.3326, 0, 0.6803], ["Br", "4i", 0.337, 0, 0.2143]], "relaxed_in": "r²SCAN+U (U = 1 eV on Ce)", "before_relaxation": {"source": "a calculated one from the Alexandria database", "space_group": "C2/m", "cell": {"a": 18.484, "b": 3.966, "c": 8.705, "beta": 100.88}, "sites": [["Ce", "4i", 0.1662, 0, 0.0614], ["Ce", "4i", 0.4969, 0, 0.7823], ["Rh", "2a", 0, 0, 0], ["Br", "2c", 0, 0, 0.5], ["Br", "4i", 0.3319, 0, 0.6752], ["Br", "4i", 0.3346, 0, 0.2061]]}}, "values": {"formation_energy_eV_per_atom": -1.736, "energy_above_hull_meV_per_atom": 29, "band_gap_eV": 0.0, "states_at_fermi_level_per_eV_per_atom": 0.31, "unenhanced_sommerfeld_coefficient_mJ_per_K2_per_mol_of_atoms": 0.74, "density_g_per_cm3": 5.48, "volume_Å3_per_atom": 32.19, "magnetic_order": "ferrimagnetic", "kind_of_order_is_decided_in_this_method": true, "net_moment_μB_per_formula_unit": 0.45, "dimensions_of_bonding": 3, "is_polar": false, "nearest_neighbours_Å": {"Ce–Rh": 2.77, "Ce–Br": 3.02}, "neighbours": {"Ce1": "5 Br (2 at 3.06, 2 at 3.10 and 1 at 3.18 Å), 1 Rh at 3.11 Å and 2 Ce at 3.88 Å", "Ce2": "2 Rh at 2.77 Å and 4 Br (1 at 3.02, 1 at 3.09 and 2 at 3.18 Å)", "Rh": "6 Ce (4 at 2.77 and 2 at 3.11 Å) [octahedron, uneven bonds]", "Br1": "4 Ce at 3.18 Å", "Br2": "3 Ce (1 at 3.02 and 2 at 3.06 Å)", "Br3": "4 Ce (1 at 3.09, 2 at 3.10 and 1 at 3.18 Å)"}, "shortest_distances_of_other_pairs_Å": {"Ce–Ce": 3.83, "Rh–Rh": 4.0}, "lowest_mixture_of_other_formulas": [{"formula": "Ce3RhBr3", "space_group": "I4_132", "share_of_atoms": 0.7, "formation_energy_eV_per_atom": -1.64, "structure_is_by_analogy": true}, {"formula": "CeBr2", "space_group": "P6_3/mmc", "share_of_atoms": 0.3, "formation_energy_eV_per_atom": -2.057, "structure_is_by_analogy": true}], "energy_above_that_mixture_meV_per_atom": 29}, "notes_on_the_results": {"notes": ["Through its 5 Br, Ce1 shares edges with 4 Ce, and corners with 5 Ce (Ce–Br–Ce 85 to 155°). Through its 4 Br, Ce2 shares an edge with 1 Ce, and corners with 9 Ce (Ce–Br–Ce 78 to 180°). That count leaves out Rh.", "Relaxing the crystal in its magnetic order failed or led to another order, so its structure is not its own minimum.", "Occupations of the f shells' natural orbitals, out of 1 for each spin, with U = 1 eV on Ce: Ce1, majority 0.99, 0.07, 0.05, 0.02, 0.01 × 2, 0.00 and minority 0.01 × 3, 0.00 × 4; Ce2, majority 0.99, 0.03 × 3, 0.02, 0.01 × 2 and minority 0.02 × 3, 0.01 × 3, 0.00.", "The electrons with a U may settle in several states, and this is the lowest that a search found in this cell. The orbitals with a U have less symmetry than the starting structure, and the atoms were free to follow. The moment on Ce is the spin alone, without the orbital moment, which opposes the spin and is usually larger.", "The crystal comes out as a metal with its U, which suits insulators: a U favours moments, and an order of charges or orbitals that would open a gap can be missed."]}, "run_times": {"relaxation_and_ground_state": ["The learned potential PET-MAD, first guess at the structure, which DFT may not use (10 atoms): 8 s on 4 vCPUs (AMD EPYC).", "r²SCAN+U single point, 9 runs (10 atoms): from 3.7 min (80 k-points, light settings) to 11 min (80 k-points, spin-polarised, light settings) on 4 vCPUs (Intel Xeon), summing to 62 min.", "r²SCAN+U single point, 9 runs (spin-polarised): from 96 s (10 atoms, 25 k-points, light settings) to 29 min (10 atoms, 360 k-points) on 16 vCPUs (Intel Xeon), summing to 78 min.", "r²SCAN+U search for the lowest filling of the orbitals, 2 runs (10 atoms, 10 k-points, spin-polarised, light settings): 11 min each on 4 vCPUs (Intel Xeon).", "r²SCAN+U relaxation, 3 runs (10 atoms, spin-polarised): from 24 min (144 k-points, 10 steps) to 26 min (150 k-points, 8 steps) on 16 vCPUs, summing to 75 min.", "r²SCAN+U relaxation, 2 runs (10 atoms, spin-polarised): 24 min (360 k-points, 3 steps) and 30 min (288 k-points, 7 steps) on 32 vCPUs (Intel Xeon).", "r²SCAN+U relaxation, with its SCF unconverged, 4 runs (10 atoms, spin-polarised): from 7.0 min (144 k-points) to 8.8 min (288 k-points) on 16 vCPUs (Intel Xeon), summing to 32 min.", "r²SCAN+U single point with band energies (10 atoms, 360 k-points, bands at 225 k-points, spin-polarised): 22 min on 16 vCPUs (Intel Xeon).", "Together these used 90 vCPU-hours."]}}